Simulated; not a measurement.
{"formula": "KH4F5", "space_group": "I4_1/a", "property": "point defect", "of": {"defect": "interstitial H"}, "method": {"name": "r²SCAN supercell at one k-point, searched from several starting structures in PBEsol, corrected for its size, and set against HSE06's band edges", "program": "VASP 6.6.1, with our DFT code for the band edges and the permittivity, and pydefect 0.10.1 for the correction"}, "notes": ["Charges from +1 to −1 were calculated, in a supercell of 100 atoms whose images lie 11.7 Å apart. There, at one mean-value k-point, away from Γ, VASP relaxed eleven defect structures with PBEsol, and then, with r²SCAN, the best at each charge that the defect held. A relaxation stops, often at its first step in the second functional, once it is predicted to gain under 4 meV more in the first or 8 meV in the second, and that gain is counted. One that runs out of steps may have up to 50 meV left. The size correction (after Kumagai and Oba) uses a static permittivity of 3.5 to 3.9 by axis.", "Only its likeliest places were calculated, so a lower one may have been missed. Only the nearest neighbours are listed, so longer bonds may be left out.", "The remaining notes are on the crystal's structure and ground state.", "The gap of a halide in r²SCAN is typically 25 to 35% too narrow, by our tests."], "caution": "Some of these results are doubtful; see the notes after them.", "structure": {"origin_choice": 2, "cell": {"a": 6.215, "c": 12.791}, "sites": [["K", "4a", 0, 0.25, 0.125], ["H", "16f", 0.1218, 0.0961, 0.6885], ["F", "4b", 0, 0.25, 0.625], ["F", "16f", 0.2045, 0.4927, 0.2714]], "relaxed_in": "r²SCAN", "starting_structure": "a measured one from the Crystallography Open Database"}, "values": {"stable_charges": null, "transition_levels": null, "formation_energy_with_fermi_level_at_valence_band_top_eV": null, "formation_energy_with_fermi_level_in_mid_gap_eV": null}, "ground_state": {"method": "r²SCAN", "program": "our DFT code", "energy_above_hull_meV_per_atom": 0, "magnetic_order": "none"}, "notes_on_the_results": {"notes": ["The band edges are HSE06's, by our DFT code, 9.9 eV apart. Aligned by the mean electrostatic potential, HSE06's valence-band top lies 1.17 eV below r²SCAN's, and its conduction-band bottom 0.29 eV above r²SCAN's, whose gap is 8.48 eV with the supercell's settings. Unless it is said below, a deep level stays put while those edges move, so its depth changes by that edge's shift.", "The defect's levels aren't settled, since at a charge of 0 a run didn't finish or didn't settle.", "The study goes on without counting those runs of the defect, so none of the numbers below is settled. As the Fermi level rises through the gap, the defect's charge goes from +1 to 0, then −1. (+1/0) lies 5.47 eV above the valence-band top and 4.47 eV below the conduction-band bottom: its electron traps itself on and around one H (one with 2 F neighbours). That comes from the closed shell's own orbital, counted from the band edge, which avoids the self-interaction that spreads such a carrier. This level moves with that edge, so HSE06's shift is no part of its depth. (0/−1) isn't settled: it comes out 6.69 eV above the valence-band top and 3.25 eV below the conduction-band bottom, but would move towards the trapped electron's level by as much as that one is too deep. The crossing (+1/−1) doesn't depend on that, and lies 6.08 eV above the valence-band top. A missing state could only deepen the donor level.", "At a charge of +1, it has 2 F at 1.14 Å, and one F atom has moved 1.1 Å towards it. At a charge of −1, it has 1 H at 0.76 Å, and one H atom has moved 1.9 Å towards it. At a charge of 0 the defect has the trapped electron. 54% of its orbital is on one H, with 29% on one F nearby. The H's 2 bonds to F, of 1.14 Å, lengthen by between 0.48 and 1.46 Å. The angle between those two bonds closes from 176° to 104°. A bond breaks between one F and one H, which part from 1.13 to 1.61 Å.", "Formation energy, not settled: 1.15 eV with the Fermi level in mid-gap (−3.83 eV at the valence-band top and −1.61 eV at the conduction-band bottom), under the conditions of growth that favour the defect most, with a chemical potential, counted from the element at 0 K, of −0.71 eV for H, in equilibrium with H₂ gas at 1000 K and 1 bar. Under the conditions that favour it least, it costs 1.56 eV more. Where the energy is below zero, the defect would form until it had moved the Fermi level. From H₂ gas at 1000 K and 1 bar, whatever else that would form, H⁺ costs −3.83 eV with the Fermi level at the valence-band top.", "At a charge of 0 the defect can capture a hole from the valence-band top, which frees 5.47 eV. Its luminescence isn't settled, since its levels aren't, so these numbers are only for information. The atoms then move, by 6.7 amu^½ Å in mass-weighted distance, and give 5.05 eV to phonons, so the emission peaks at 0.43 eV. Of that relaxation, 0.61 eV is the correction for the cell's size, mostly for the ions' polarisation beyond it. The motion and its forces are only those within the cell. By the forces that set off that motion, the phonons' mean energy is 92 meV, and so the Huang–Rhys factor is 55. That makes the band 1.61 eV wide at half its height in the cold, and 1.65 eV at 300 K. The two states' parabolas cross 0.01 eV up, which is the classical barrier to capture without light. Any error in HSE06's gap passes into these energies.", "At a charge of 0 at least one starting structure didn't settle, or rearranged the whole cell, and is left out.", "The remaining notes are on the crystal's structure and ground state.", "Its volume ends 8% smaller than in the measured structure from which it began, which is beyond the usual error."], "on_the_method": {"known_error": "This sort of defect wasn't checked systematically, but donors' levels deeper than 0.1 eV were 0.4 eV from measured ones on average, and anion vacancies' 0.6 eV; formation energies were 0.5 eV off for Schottky and Frenkel pairs, nearly all in halides, and a like calculation of neutral oxygen vacancies was 0.8 eV off."}}, "run_times": {"this_property": ["Our DFT code, r²SCAN single point, 2 runs (20 atoms): 7 s (36 k-points) and 15 s (144 k-points) on 4 vCPUs (AMD EPYC).", "Our DFT code, HSE06 single point with band energies (20 atoms, 3×3×3 k-mesh, bands at 1 k-point): 23 s on 16 vCPUs (AMD EPYC).", "Our DFT code, r²SCAN single point with band energies (20 atoms, 75 k-points, bands at 4 k-points): 7 s on 4 vCPUs (AMD EPYC).", "Our DFT code, r²SCAN DFPT Γ-point phonons, permittivity and Born charges with their ground state (20 atoms, 36 k-points, further k-points of its own for the field's response): 20 s on 16 vCPUs (AMD EPYC).", "pydefect, finite-size charge corrections, 15 runs: 2 to 3 s each on 4 vCPUs (AMD EPYC), summing to 35 s.", "Its runs, timed or not, include those on the perfect crystal, and any on an element, but not those behind its hull of competing phases."]}}